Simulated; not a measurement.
{"property": "migration barrier, by several methods", "host": "HfO2", "host_structure": "polar orthorhombic", "defect": "interstitial Br", "charge": -1, "unpaired_electrons": 0, "definition": "The highest point of the lowest path that was found on which the guest can travel without end in at least one direction, counted from the defect's lowest form (a form is a relaxed local minimum), at a fixed charge and spin. As for diffusion in equilibrium, the path needn't pass through that form, though a guest that starts there has to get out of it first. The guest may take a host atom's site while that atom stays beside it (within 3.3 Å for the lowest form, unless the path has a lower one, and about 4.7 Å on the way, or 0.3 Å more in the larger cell). It leaves out the energy to form the defect, and any trapping at others. That path is r²SCAN's, for travel along [0 0 1]. A rough first look in r²SCAN tried the charges +1 and −1. This one was taken as the lowest of those over part of the gap. It needn't be the stable one at a given Fermi level.", "in_every_method": "The structures are r²SCAN's, in fixed supercells on the host's r²SCAN lattice, and the other methods' values are at those. A method shares the doubts of those that it builds on. There is no zero-point, thermal or spin–orbit term, and the two functionals have no added dispersion term. The values are for supercells with no spin polarisation, and a state with opposite moments on two parts of the defect can be lower. A charged cell has a uniform background, and no correction, which would nearly cancel in a barrier.", "check_against_measurements": "The only measured barriers of interstitials in oxides were of H, Li and He in TiO₂, SnO₂ and In₂O₃. The methods agreed far better with each other than with those. The search can miss a lower form or path, which no later method would mend, and a measured barrier can include trapping or be along a harder direction.", "methods": [{"method": "r²SCAN", "program": "dft", "how": "Plane-wave PAW DFT, on the host's r²SCAN lattice, with the supercell fixed and all atoms free. Forms were relaxed from many starts and joined by climbing-image elastic bands, in r²SCAN at 420 eV, in 96 sites with one mean-value k-point. The search then went on from its low forms and hops in 288 sites with the Γ point. In all it took 203 relaxations and 173 bands in r²SCAN. r²SCAN's barrier is from single points on the deciding structures, at 520 eV with one mean-value k-point. Those runs were made earlier, and aren't among the times below.", "known_error": "It missed 5 measured barriers in oxides by 0.42 eV on average (at worst 1.16 too low).", "doubts": ["Some of these results are doubtful; see the notes after them."], "barrier_eV": 1.09, "notes_on_the_results": {"doubts": ["In r²SCAN a form with the displaced host atom further from the guest, or the host further rearranged, lies up to 0.3 eV below the lowest compact form. It isn't the zero here, so the barrier may be too low by that much, or the defect may break up before it travels."]}}, {"method": "HSE06", "program": "dft", "how": "r²SCAN's value, plus the change from r²SCAN to HSE06 in self-consistent single points, in 96 sites at 520 eV with one mean-value k-point.", "known_error": "It missed 5 measured barriers in oxides by 0.44 eV on average (at worst 1.17 too low).", "barrier_eV": 1.06}, {"method": "RPA+ on r²SCAN's orbitals", "program": "dft", "how": "r²SCAN's value, plus the change from r²SCAN to exact exchange with random-phase correlation and a local short-range correction, evaluated once on r²SCAN's orbitals. That is for the whole cell of 96 sites at 500 eV, without the cores' correlation, at the one k-point (½, ½, 0).", "known_error": "It missed 5 measured barriers in oxides by 0.47 eV on average (at worst 1.16 too low). Another k-point moved its change by up to 0.24 eV in a test with a small gap, and by 0.03 or less in four others.", "barrier_eV": 1.14, "each_run_with_its_scf": ["58.2 minutes on 60 vCPUs, with 39 GiB", "61.5 minutes on 60 vCPUs, with 39 GiB"]}, {"method": "RPA+ on HSE06's orbitals", "program": "dft", "how": "HSE06's value, plus the change from HSE06 to exact exchange with random-phase correlation and a local short-range correction, evaluated once on HSE06's orbitals. That is for the whole cell of 96 sites at 500 eV, without the cores' correlation, at the one k-point (½, ½, 0).", "known_error": "It missed 5 measured barriers in oxides by 0.47 eV on average (at worst 1.16 too low). Other k-points moved its change by up to 0.05 eV in five hops in Si and Ge.", "barrier_eV": 1.14, "each_run_with_its_scf": ["44.1 minutes on 60 vCPUs, with 60 GiB", "42.1 minutes on 60 vCPUs, with 60 GiB"]}, {"method": "CCSD(T) embedded in RPA+", "program": "dft", "how": "The value in RPA+ on HSE06's orbitals, plus the change when coupled cluster with singles, doubles and perturbative triples replaces it for a region around the defect, in the same cell and at the same k-point. It keeps about 8 to 11 virtual natural orbitals for each occupied one, with an MP2 correction for more. The rest of the crystal stays in RPA+.", "known_error": "It missed 5 measured barriers in oxides by 0.46 eV on average (at worst 1.13 too low). A larger region or more virtual orbitals moved it by up to 0.03 eV in five simple closed-shell hops.", "why_null": "It wasn't run, since a region of whole shells, with all the nearest neighbours of the atoms that change, would have over about 48 occupied orbitals, the limit that was set for these machines' memory.", "barrier_eV": null}], "structures": {"about": "r²SCAN's places in the smaller cell, in Å, of the atoms near the change, at the minimum and then at the saddle, where like atoms are paired by nearness. The saddle needn't lie beside the minimum, so the arrows needn't show a single hop, and an atom's periodic image may be nearer to the guest than the place that is shown.", "unit_cell_ang": [[5.246, 0.0, 0.0], [0.0, 5.03, 0.0], [0.0, 0.0, 5.059]], "supercell_ang": [[10.493, 0.0, 0.0], [5.246, 10.061, 0.0], [5.246, 0.0, 10.118]], "atoms": ["Br 0.00 0.00 0.00 → 0.43 0.41 -0.57", "O -2.56 1.33 0.79 → -1.44 0.23 1.47", "O -0.90 1.02 2.58 → -0.76 1.38 3.28", "O -2.40 -0.03 -1.24 → -2.43 0.92 -0.49", "Hf -2.88 1.67 -2.23 → -2.88 1.79 -2.23", "Hf -3.21 -0.65 0.47 → -3.07 -0.79 0.47", "Hf -0.73 2.27 0.58 → -0.94 2.02 0.63", "Hf -0.20 -0.87 2.88 → -0.26 -0.67 2.95", "Hf -2.81 1.78 2.87 → -2.84 1.74 3.10", "Hf -0.58 1.72 5.42 → -0.59 1.78 5.37", "O -1.76 -1.81 1.56 → -1.89 -2.10 1.58", "O -1.10 0.83 -3.04 → -1.15 0.69 -2.99", "O 0.24 0.01 4.70 → 0.28 -0.02 4.92", "O -1.61 3.16 4.23 → -1.69 3.35 4.30", "O -3.71 0.01 2.50 → -3.74 0.10 2.34", "Hf -0.43 -0.95 -2.36 → -0.27 -1.08 -2.43", "O -2.39 0.81 4.85 → -2.47 0.86 4.95", "O -3.93 0.21 -3.16 → -3.69 0.06 -2.86", "O -1.74 3.18 -0.93 → -1.65 3.27 -0.84", "O -1.33 -2.28 -1.09 → -1.53 -1.84 -0.93", "O -1.77 3.51 1.76 → -1.96 3.24 1.79", "O 1.03 2.76 4.20 → 1.09 2.84 4.17", "Hf 2.31 -1.02 0.41 → 2.25 -1.06 0.42", "O -4.49 2.84 1.63 → -4.46 2.78 1.63", "O -4.99 0.10 -0.30 → -4.89 0.07 -0.28", "O 2.88 0.77 -0.31 → 3.04 0.70 -0.33", "O -4.30 2.70 -0.94 → -4.25 2.78 -0.93", "O 1.44 0.04 -2.80 → 1.53 -0.01 -2.95", "O 1.17 -2.22 -0.87 → 1.06 -2.23 -0.95", "O 0.84 2.84 1.71 → 0.75 2.80 1.57", "O 0.94 2.73 -0.88 → 1.18 2.97 -1.00", "O 1.65 0.01 2.30 → 1.53 0.09 2.20", "Hf -0.19 4.21 3.03 → -0.23 4.10 2.98", "Hf 2.35 1.73 -2.16 → 2.42 1.71 -2.17", "O -4.18 -2.27 -0.88 → -4.16 -2.26 -0.87", "Hf -3.28 4.12 0.34 → -3.29 4.20 0.35", "O 0.92 -2.29 1.63 → 0.83 -2.21 1.59", "O -1.89 -1.91 -3.49 → -1.82 -1.96 -3.48", "Hf 2.39 1.77 2.91 → 2.38 1.79 2.90", "Hf -5.43 -0.92 -2.17 → -5.41 -0.90 -2.13"]}, "run_times": ["r²SCAN single point, in the DFT code, 2 runs (97 atoms): 15 to 17 s each on 16 vCPUs (AMD EPYC).", "HSE06 single point, in the DFT code, 2 runs (97 atoms): 65 to 84 s each on 16 vCPUs (AMD EPYC).", "RPA+ single point on r²SCAN's orbitals, in the DFT code, 2 runs (97 atoms): 3,492 to 3,688 s each on 60 vCPUs (Intel Xeon).", "RPA+ single point on HSE06's orbitals, in the DFT code, 2 runs (97 atoms): 2,530 to 2,647 s each on 60 vCPUs (AMD EPYC)."]}